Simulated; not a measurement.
{"formula": "RbMgPO4·6H2O", "space_group": "Pmn2_1", "property": "Pockels effect", "method": {"name": "r²SCAN perturbation theory for χ⁽²⁾, the Raman tensors and the Born charges, and r²SCAN+rVV10 finite displacements for the vibrations at Γ, in a clamped cell at 0 K and at low optical frequency", "program": "The DFT code, with our own scripts for combining those by Veithen, Gonze and Ghosez's formula", "known_error": "The error of these figures isn't known, since our tests against measurement counted no such run."}, "notes": ["The groups that contain hydrogen are held in one orientation here. In a real crystal such groups often turn or are disordered, which can average their share of the effect away.", "The remaining notes are on the crystal's structure and ground state.", "The gap in r²SCAN+rVV10 is typically 20 to 30% too narrow, by our tests."], "caution": "Some of these results are doubtful; see the notes after them.", "structure": {"cell": {"a": 6.735, "b": 6.105, "c": 11.235}, "sites": [["Rb", "2a", 0, 0.1615, 0.0104], ["Mg", "2a", 0, 0.1063, 0.3579], ["H", "2a", 0, 0.6543, 0.3903], ["H", "2a", 0, 0.7641, 0.5201], ["H", "4b", 0.1188, 0.4864, 0.2376], ["H", "4b", 0.2032, 0.2897, 0.5456], ["H", "4b", 0.1762, 0.6922, 0.925], ["H", "4b", 0.1737, 0.9015, 0.7117], ["H", "4b", 0.2523, 0.8524, 0.2247], ["P", "2a", 0, 0.5194, 0.7218], ["O", "2a", 0, 0.421, 0.2774], ["O", "2a", 0, 0.5451, 0.8576], ["O", "2a", 0, 0.7483, 0.6616], ["O", "2a", 0, 0.7939, 0.4325], ["O", "4b", 0.1882, 0.3965, 0.6805], ["O", "4b", 0.2144, 0.0062, 0.2409], ["O", "4b", 0.2258, 0.2153, 0.4682]], "relaxed_in": "r²SCAN+rVV10", "starting_structure": "a measured one from the Crystallography Open Database"}, "values": {"largest_r_pm_per_V": null, "largest_n3r_pm_per_V": null, "largest_n3r_over_the_permittivity_along_the_field_pm_per_V": null}, "ground_state": {"method": "r²SCAN+rVV10", "program": "dft", "energy_above_hull_meV_per_atom": 0, "magnetic_order": "none"}, "notes_on_the_results": {"notes": ["This run failed a check, so its figures are only in these notes, as calculated, and aren't given as values. A polar vibration, at 32 cm⁻¹, is too near zero to tell whether the crystal would distort, since for such a vibration a real frequency under 32 cm⁻¹ can't be told from an imaginary one. That vibration's kinetic energy is 60% O and 35% Rb. Most of the result comes from the ions, and a proton lies in a short hydrogen bond. Harmonic vibrations describe such a bond poorly, since they leave out the proton's zero-point motion and tunnelling.", "The electrons' response keeps r²SCAN's own gap, which is about 5.6 eV on its k-mesh, though a mesh can miss the band edges. The cell is clamped, as above its acoustic resonances, so the part that a piezoelectric strain adds is left out.", "r in pm/V, with its electrons' and its ions' parts in brackets, and x, y and z along a, b and c: r₃₃ = −2.49 (−0.65, −1.84), r₂₃ = +1.18 (+0.42, +0.76), r₅₁ = +1.14 (+0.37, +0.77), r₄₂ = +1.04 (+0.42, +0.62), r₁₃ = +1.01 (+0.38, +0.63), and symmetry gives the rest.", "The largest coefficient for any polarisation of the light and direction of the field is 2.49 pm/V, for light polarised along c and a field along c. The clamped permittivity along that field is 6.34.", "Of that coefficient, taken as positive, the electrons give +0.65 pm/V and the ions +1.84. The ions' largest parts come from the vibrations at 232 cm⁻¹ (+0.32 pm/V, with its kinetic energy 69% on O and 25% on Mg), 45 cm⁻¹ (+0.29 pm/V, with 57% on Rb and 30% on O) and 287 cm⁻¹ (+0.25 pm/V, with 86% on O).", "The electrons' refractive index n at low frequency is 1.504 for light polarised along a, 1.507 along b and 1.506 along c. A field E changes the refractive index n by −n³rE/2.", "The product n³r reaches 8.52 pm/V, for about the same light and field as r.", "The ratio of n³r to the clamped permittivity along the field reaches 1.34 pm/V, for about the same light and field as r.", "A proton lies in a short hydrogen bond, which harmonic vibrations describe poorly, so the ions' part is rough."]}, "run_times": {"this_property": ["r²SCAN DFPT Raman tensors and χ⁽²⁾ with their ground state (50 atoms, 18 k-points, 32-point k-mesh for the density and further k-points of its own for the field's response): 2.6 min on 16 vCPUs (Intel Xeon).", "r²SCAN+rVV10 finite-difference Γ-point phonons with their ground state (50 atoms, 24 k-points): 13 min on 16 vCPUs (Intel Xeon).", "r²SCAN DFPT permittivity and Born charges with their ground state (50 atoms, 24 k-points, further k-points of its own for the field's response): 55 s on 16 vCPUs (Intel Xeon).", "Together these used 4.5 vCPU-hours."]}}